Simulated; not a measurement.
{"formula": "PbF2", "space_group": "Fm-3m", "property": "formation and cohesive energy", "units": {"formation energy": "eV per atom", "cohesive energy": "eV per atom"}, "notes": ["The measured volume is a single paper's, mostly at room temperature, and other papers' can differ from it by 1 or 2%.", "These energies are for 0 K, without zero-point motion, and without spin–orbit coupling unless their method names it.", "The starting structure is a measured one from the Crystallography Open Database, with 3 atoms in the primitive cell.", "A method without structure_from relaxed the crystal itself. Its time sums all of its runs on this crystal, with any search of magnetic orders. A method with structure_from starts from that ground state, whose runs its time leaves out, and so does one with relaxed_again_from, which then relaxes the crystal by its own method. Runs on elements and free atoms, which many crystals share, are mostly left out too. Machines differ, so like runs' times can differ severalfold. K-points are counted before symmetry."], "calculated": {"the local density approximation": [{"method": "LDA", "program": "our DFT code", "notes": ["Its PAW files were made for PBE, and in tests two programs' LDA formation energies typically differed by 0.01 eV per atom, and by 0.02 in oxides."], "values": {"formation energy": -2.506}, "volume_above_measured_percent": -6.3, "vCPU_hours": 0.0089, "longest_run": "Our DFT code, LDA relaxation (3 atoms, 6×6×6 k-mesh, 5 steps): 3 s on 4 vCPUs (Intel Xeon)"}], "GGAs": [{"method": "BLYP", "program": "our DFT code", "values": {"formation energy": -2.489}, "volume_above_measured_percent": 6.3, "vCPU_hours": 0.0078, "longest_run": "Our DFT code, BLYP relaxation (3 atoms, 6×6×6 k-mesh, 8 steps): 3 s on 4 vCPUs (Intel Xeon)"}, {"method": "PBE", "program": "our DFT code", "values": {"formation energy": -2.368}, "volume_above_measured_percent": 3.1, "vCPU_hours": 0.02, "longest_run": "Our DFT code, PBE relaxation (3 atoms, 6×6×6 k-mesh, 6 steps): 7 s on 4 vCPUs (Intel Xeon)"}, {"method": "PBEsol", "program": "our DFT code", "values": {"formation energy": -2.334}, "volume_above_measured_percent": -2.1, "vCPU_hours": 0.012, "longest_run": "Our DFT code, PBEsol relaxation (3 atoms, 6×6×6 k-mesh, 5 steps): 4 s on 4 vCPUs (Intel Xeon)"}, {"method": "revPBE", "program": "our DFT code", "values": {"formation energy": -2.283}, "volume_above_measured_percent": 6.9, "vCPU_hours": 0.012, "longest_run": "Our DFT code, revPBE relaxation (3 atoms, 6×6×6 k-mesh, 8 steps): 4 s on 4 vCPUs (Intel Xeon)"}, {"method": "RPBE", "program": "our DFT code", "values": {"formation energy": -2.306}, "volume_above_measured_percent": 8.2, "vCPU_hours": 0.011, "longest_run": "Our DFT code, RPBE relaxation (3 atoms, 6×6×6 k-mesh, 6 steps): 4 s on 4 vCPUs (Intel Xeon)"}], "GGAs with dispersion forces": [{"method": "BEEF-vdW", "program": "VASP 6.6.1", "values": {"formation energy": -2.518}, "volume_above_measured_percent": 6.2}, {"method": "optB86b-vdW", "program": "VASP 6.6.1", "values": {"formation energy": -2.457}, "volume_above_measured_percent": 0.0}, {"method": "optB88-vdW", "program": "VASP 6.6.1", "values": {"formation energy": -2.528}, "volume_above_measured_percent": 0.8}, {"method": "PBE+D3", "program": "our DFT code", "values": {"formation energy": -2.383}, "volume_above_measured_percent": 1.2, "vCPU_hours": 0.014, "longest_run": "Our DFT code, PBE+D3 relaxation (3 atoms, 9×9×9 k-mesh, 2 steps): 4 s on 4 vCPUs (Intel Xeon)"}, {"method": "rev-vdW-DF2", "program": "VASP 6.6.1", "values": {"formation energy": -2.449}, "volume_above_measured_percent": 0.6}, {"method": "revPBE+D3", "program": "our DFT code", "values": {"formation energy": -2.318}, "volume_above_measured_percent": 3.1, "vCPU_hours": 0.011, "longest_run": "Our DFT code, revPBE+D3 relaxation (3 atoms, 6×6×6 k-mesh, 8 steps): 3 s on 4 vCPUs (Intel Xeon)"}, {"method": "rVV10", "program": "VASP 6.6.1", "values": {"formation energy": -2.514}, "volume_above_measured_percent": 1.8}, {"method": "vdW-DF-cx", "program": "VASP 6.6.1", "values": {"formation energy": -2.376}, "volume_above_measured_percent": -0.8}, {"method": "vdW-DF2", "program": "VASP 6.6.1", "values": {"formation energy": -2.663}, "volume_above_measured_percent": 7.2}, {"method": "vdW-DF3-opt2", "program": "VASP 6.6.1", "values": {"formation energy": -2.472}, "volume_above_measured_percent": -0.2}], "meta-GGAs": [{"method": "LAK", "program": "VASP 6.6.1", "values": {"formation energy": -2.762}, "volume_above_measured_percent": 2.2}, {"method": "MS2", "program": "VASP 6.6.1", "values": {"formation energy": -2.244}, "volume_above_measured_percent": -1.9}, {"method": "OFR2", "program": "VASP 6.6.1", "notes": ["In our tests this functional took one or more elements, which it isn't run on, to energies that seem too low by over 0.1 eV per atom. A compound could do the same."], "values": {"formation energy": -2.332}, "volume_above_measured_percent": -2.6}, {"method": "revTPSS", "program": "VASP 6.6.1", "notes": ["In our tests this functional took one or more elements, which it isn't run on, to energies that seem too low by over 0.1 eV per atom. A compound could do the same."], "values": {"formation energy": -2.282}, "volume_above_measured_percent": -0.1}, {"method": "r²SCAN", "program": "our DFT code", "values": {"formation energy": -2.557, "cohesive energy": 4.08}, "volume_above_measured_percent": -0.9, "vCPU_hours": 0.016, "longest_run": "Our DFT code, r²SCAN single point (3 atoms, 6×6×6 k-mesh, spin-polarised): 3 s on 4 vCPUs (Intel Xeon)"}, {"method": "r²SCAN", "program": "VASP 6.6.1", "values": {"formation energy": -2.565, "cohesive energy": 4.06}, "volume_above_measured_percent": -0.8}, {"method": "r²SCAN+D3", "program": "our DFT code", "values": {"formation energy": -2.565}, "volume_above_measured_percent": -1.8, "vCPU_hours": 0.016, "longest_run": "Our DFT code, r²SCAN+D3 relaxation (3 atoms, 6×6×6 k-mesh, 7 steps): 6 s on 4 vCPUs (Intel Xeon)"}, {"method": "r²SCAN+D4", "program": "our DFT code", "values": {"formation energy": -2.578}, "volume_above_measured_percent": 0.3, "vCPU_hours": 0.014, "longest_run": "Our DFT code, r²SCAN+D4 relaxation (3 atoms, 6×6×6 k-mesh, 8 steps): 4 s on 4 vCPUs (Intel Xeon)"}, {"method": "r²SCAN+rVV10", "program": "our DFT code", "values": {"formation energy": -2.578, "cohesive energy": 4.2}, "volume_above_measured_percent": -2.4, "vCPU_hours": 0.03, "longest_run": "Our DFT code, r²SCAN+rVV10 relaxation (3 atoms, 6×6×6 k-mesh, 7 steps): 9 s on 4 vCPUs (Intel Xeon)"}, {"method": "r²SCAN-L", "program": "VASP 6.6.1", "notes": ["In our tests this functional took one or more elements, which it isn't run on, to energies that seem too low by over 0.1 eV per atom. A compound could do the same."], "values": {"formation energy": -2.488}, "volume_above_measured_percent": 0.0}, {"method": "SCAN", "program": "VASP 6.6.1", "values": {"formation energy": -2.476}, "volume_above_measured_percent": -1.7}, {"method": "r²SCAN+rVV10, corrected for spin–orbit coupling", "program": "our DFT code", "structure_from": "r²SCAN+rVV10", "spin_orbit_shift_from": {"formation energy": "r²SCAN+rVV10+SOC in our DFT code"}, "values": {"formation energy": -2.45}, "vCPU_hours": 0.018, "longest_run": "Our DFT code, r²SCAN+rVV10+SOC single point with band energies (3 atoms, 5×5×5 k-mesh, with a search for the band edges over many further k-points): 11 s on 4 vCPUs (Intel Xeon)"}, {"method": "r²SCAN, corrected for spin–orbit coupling", "program": "our DFT code", "structure_from": "r²SCAN", "spin_orbit_shift_from": {"formation energy": "r²SCAN+SOC in our DFT code"}, "values": {"formation energy": -2.428}, "vCPU_hours": 0.013, "longest_run": "Our DFT code, r²SCAN+SOC single point with band energies (3 atoms, 5×5×5 k-mesh, with a search for the band edges over many further k-points): 9 s on 4 vCPUs (Intel Xeon)"}], "hybrid functionals": [{"method": "B3LYP", "program": "our DFT code", "values": {"formation energy": -2.565}, "volume_above_measured_percent": 3.2, "vCPU_hours": 0.24, "longest_run": "Our DFT code, B3LYP relaxation (3 atoms, 4×4×4 k-mesh, 5 steps): 41 s on 16 vCPUs (Intel Xeon)"}, {"method": "HSE06", "program": "our DFT code", "values": {"formation energy": -2.395}, "volume_above_measured_percent": 0.6, "vCPU_hours": 0.17, "longest_run": "Our DFT code, HSE06 relaxation (3 atoms, 4×4×4 k-mesh, 6 steps): 24 s on 16 vCPUs (Intel Xeon)"}, {"method": "HSE06+D3", "program": "our DFT code", "values": {"formation energy": -2.381}, "volume_above_measured_percent": -1.8, "vCPU_hours": 0.25, "longest_run": "Our DFT code, HSE06+D3 relaxation (3 atoms, 4×4×4 k-mesh, 4 steps): 28 s on 16 vCPUs (Intel Xeon)"}, {"method": "HSEsol", "program": "our DFT code", "values": {"formation energy": -2.378}, "volume_above_measured_percent": -3.2, "vCPU_hours": 0.36, "longest_run": "Our DFT code, HSEsol relaxation (3 atoms, 4×4×4 k-mesh, 5 steps): 67 s on 16 vCPUs (Intel Xeon)"}, {"method": "PBE0", "program": "our DFT code", "values": {"formation energy": -2.418}, "volume_above_measured_percent": 0.5, "vCPU_hours": 0.16, "longest_run": "Our DFT code, PBE0 single point with band energies (3 atoms, 5×5×5 k-mesh, bands at 1 k-point): 19 s on 16 vCPUs (Intel Xeon)"}, {"method": "r²SCAN0", "program": "our DFT code", "values": {"formation energy": -2.566}, "volume_above_measured_percent": -1.9, "vCPU_hours": 0.19, "longest_run": "Our DFT code, r²SCAN0 relaxation (3 atoms, 4×4×4 k-mesh, 4 steps): 21 s on 16 vCPUs (Intel Xeon)"}, {"method": "r²SCANh", "program": "our DFT code", "values": {"formation energy": -2.56}, "volume_above_measured_percent": -1.3, "vCPU_hours": 0.16, "longest_run": "Our DFT code, r²SCANh relaxation (3 atoms, 4×4×4 k-mesh, 4 steps): 23 s on 16 vCPUs (Intel Xeon)"}, {"method": "HSE06, corrected for spin–orbit coupling", "program": "our DFT code", "structure_from": "HSE06", "spin_orbit_shift_from": {"formation energy": "r²SCAN+SOC in our DFT code"}, "values": {"formation energy": -2.265}, "vCPU_hours": 0.049, "longest_run": "Our DFT code, r²SCAN+SOC single point with band energies (3 atoms, 5×5×5 k-mesh, with a search for the band edges over many further k-points): 11 s on 4 vCPUs (Intel Xeon)"}]}, "without_a_value": [{"methods": ["AM05 in VASP"], "why": "It ran, and gave no value of this that we count. Its report says: Elemental F couldn't be calculated in AM05, so there is no formation energy."}]}